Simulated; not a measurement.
{"formula": "Ti3NiAl2C", "space_group": "Fd-3m", "property": "relaxed structure and formation energy", "method": {"name": "r²SCAN", "program": "dft", "known_error": "On alloys and other crystals with few anions or none in our tests, it missed measured formation enthalpies by 0.05 eV per atom and volumes by 1.5% on average. Its competing phases and elements may have used one too. Put on one zero, their energies agreed within 0.13 meV per atom in nine of ten, but about one magnetic run in fifty ended in another state."}, "notes": ["A learned potential took the relaxation's first steps, and DFT finished it. No distortion of lower symmetry was looked for, except any that an order of spins or orbitals brings, so the crystal may be unstable against one.", "The hull is built from a list of measured and predicted phases of these elements, in the same method. Most of those were relaxed by a learned potential and then loosely by DFT, which in a few left the potential's cell as it was.", "In our tests the cohesive energies of 22 transition metals missed by 0.4 eV per atom on average, and a compound carries its elements' errors in proportion.", "The states at the Fermi level are averaged over about 0.1 eV.", "Our list of phases has no other structure of this formula, so none was compared."], "structure": {"origin_choice": 2, "cell": {"a": 11.41}, "sites": [["Ti", "48f", 0.4355, 0.125, 0.125], ["Ni", "16c", 0, 0, 0], ["Al", "32e", 0.2074, 0.2074, 0.2074], ["C", "16d", 0.5, 0.5, 0.5]], "relaxed_in": "r²SCAN", "before_relaxation": {"source": "a calculated one from the Materials Project", "space_group": "Fd-3m", "origin_choice": 2, "cell": {"a": 11.457}, "sites": [["Ti", "48f", 0.436, 0.125, 0.125], ["Ni", "16c", 0, 0, 0], ["Al", "32e", 0.2079, 0.2079, 0.2079], ["C", "16d", 0.5, 0.5, 0.5]]}}, "values": {"formation_energy_eV_per_atom": -0.748, "energy_above_hull_meV_per_atom": 0, "cohesive_energy_eV_per_atom": 5.53, "band_gap_eV": 0.0, "states_at_fermi_level_per_eV_per_atom": 0.81, "unenhanced_sommerfeld_coefficient_mJ_per_K2_per_mol_of_atoms": 1.91, "density_g_per_cm3": 4.8, "volume_Å3_per_atom": 13.26, "magnetic_order": "none", "dimensions_of_bonding": 3, "is_polar": false, "nearest_neighbours_Å": {"Ti–C": 2.15, "Ni–Al": 2.46}, "neighbours": {"Ti": "2 C at 2.15 Å (140° apart), 4 Al (2 at 2.72 and 2 at 2.92 Å), 2 Ni at 2.92 Å and 8 Ti (4 at 3.01 and 4 at 3.06 Å)", "Ni": "6 Al at 2.46 Å and 6 Ti at 2.92 Å [icosahedron]", "Al": "3 Ni at 2.46 Å, 3 Al at 2.66 Å and 6 Ti (3 at 2.72 and 3 at 2.92 Å) [icosahedron]", "C": "6 Ti at 2.15 Å [CTi₆ octahedron]"}, "lowest_mixture_of_other_formulas": [{"formula": "Ti2AlC", "space_group": "P6_3/mmc", "share_of_atoms": 0.571, "formation_energy_eV_per_atom": -0.792, "structure_is_from": "the Materials Project"}, {"formula": "TiNiAl", "space_group": "P-62m", "share_of_atoms": 0.429, "formation_energy_eV_per_atom": -0.577, "structure_is_by_analogy": true}], "energy_above_that_mixture_meV_per_atom": -49}, "notes_on_the_results": {"notes": ["The formation energy is relative to ω-Ti (lower in r²SCAN than its usual form), ferromagnetic fcc Ni, fcc Al and graphite.", "The relaxed crystal is itself among the listed phases, one from the Materials Project, and the Materials Project or the COD lists a sample in its space group.", "No lower state came from starting with parallel or opposed spins."]}, "run_times": {"relaxation_and_ground_state": ["The learned potential PET-OMat, first guess at the structure, which DFT may not use (28 atoms): 7 s on 4 vCPUs (AMD EPYC).", "r²SCAN single point, 4 runs (28 atoms): from 10 s (5×5×5 k-mesh, light settings) to 22 s (3×3×3 k-mesh, spin-polarised) on 4 vCPUs (AMD EPYC), summing to 58 s.", "r²SCAN single point, 16 runs (spin-polarised, light settings): from 7 s (28 atoms, 5×5×5 k-mesh) to 93 s (56 atoms, 64 k-points) on 16 vCPUs (AMD EPYC), summing to 6.7 min.", "r²SCAN relaxation (28 atoms, 5×5×5 k-mesh, 5 steps): 13 s on 16 vCPUs (AMD EPYC).", "r²SCAN single point with band energies (28 atoms, 5×5×5 k-mesh, bands at 29 k-points): 9 s on 16 vCPUs (AMD EPYC).", "Together these used 1.9 vCPU-hours."]}}